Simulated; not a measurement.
{"formula": "CePd2Ga3", "space_group": "P6/mmm", "property": "electric field gradients and quadrupole couplings", "method": {"name": "r²SCAN", "program": "our DFT code", "known_error": "In our tests on 74 crystals, none a known magnet or with a U, 83 quadrupole couplings lay typically 10% from the measured ones, but small ones can be far off, and in four salts with nearly degenerate d orbitals Fe's Mössbauer splittings were mostly 1.6 to 3 times too large."}, "notes": ["The gradients are for atoms at rest. Vzz is the tensor's principal value of largest size. A coupling is the size of eQVzz/h, for the isotope's tabulated quadrupole moment Q (Stone, IAEA, INDC(NDS)-0833, 2021).", "Spin–orbit coupling is left out, which can move the gradients at and beside Ce. In our tests it moved some heavy elements' by next to nothing, and Bi's in Bi₂Se₃ by over half.", "The gradient at Pd is what is left of large parts that cancel. In our repeats of gradients over 0.3 × 10²¹ V/m² that passed our other checks, our DFT code's and VASP's sizes differed by over a quarter at 3 of 36 sites of Pd and 12 of 55 of Pt.", "The remaining notes are on the crystal's structure and ground state.", "r²SCAN leaves the 4f electron of trivalent Ce at the Fermi level, which can make an insulator a metal. A partly filled 4f shell has several states in r²SCAN, and a calculation can end in one that is up to 0.1 eV per atom above the lowest.", "r²SCAN can give a metal moments that are too large, or that the real one lacks, and can choose the wrong order."], "caution": "Some of these results are doubtful; see the notes after them.", "values": {"sites": {"Ce": {"Vzz_1e21_V_per_m2": null}, "Pd": {"Vzz_1e21_V_per_m2": -2.3, "asymmetry": 0.15, "isotope": "105Pd", "quadrupole_coupling_size_MHz": 36.8, "highest_NQR_line_MHz": 11.0}, "Ga": {"Vzz_1e21_V_per_m2": -6.35, "asymmetry": 0.25, "Vzz_axis": "along c", "isotope": "69Ga", "quadrupole_coupling_size_MHz": 26.3, "highest_NQR_line_MHz": 13.3}}}, "structure": {"cell": {"a": 5.382, "c": 4.29}, "sites": [["Ce", "1a", 0, 0, 0], ["Pd", "2c", "1/3", "2/3", 0], ["Ga", "3g", 0.5, 0, 0.5]], "relaxed_in": "r²SCAN", "starting_structure": "a measured one from the Crystallography Open Database"}, "ground_state": {"method": "r²SCAN", "program": "our DFT code", "energy_above_hull_meV_per_atom": 13, "magnetic_order": "antiferromagnetic", "kind_of_order_is_decided_in_this_method": false}, "notes_on_the_results": {"notes": ["In 10²¹ V/m², Vzz comes out as +9.0 (asymmetry 0.18) at Ce. That isn't given as a value, since the f shell may be partly filled, and this calculation can't be relied on for which of its orbitals are filled.", "By Löwdin's projections, Ga's p orbital along the axis of Vzz holds 0.88 electrons, and the two across it 0.71 each on average. These counts move charge from anions to cations, so they compare only between sites with like neighbours, and to about 0.03 electron. In our tests an imbalance of under 0.2 electron followed the gradient poorly.", "At Pd, a coarser mesh of k-points may change the gradient by up to a quarter, or by 0.04 × 10²¹ V/m² where it is small.", "The gradients are those of the magnetic state, whose order, uneven filling of the orbitals or slight distortion can give a site a gradient or an asymmetry that the structure's symmetry forbids. Where it makes a site's atoms differ, the largest is given. Vzz runs from −6.35 to −6.12 at Ga. An NQR line leaves out the hyperfine field of that order, which would split it.", "The remaining notes are on the crystal's structure and ground state.", "The magnetic order is undecided, since the lowest states are too close to rank with confidence."]}, "run_times": {"this_property": ["Our DFT code, r²SCAN single point with electric field gradients, 2 runs (12 atoms, spin-polarised): 55 s (500 k-points) and 1.8 min (1,008 k-points) on 16 vCPUs (AMD EPYC).", "Our DFT code, r²SCAN single point (12 atoms, 500 k-points, spin-polarised): 68 s on 16 vCPUs (AMD EPYC).", "Together these used 61 vCPU-minutes."]}}